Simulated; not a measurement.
{"formula": "Li2CuAs", "space_group": "P6_3/mmc", "property": "Seebeck coefficient against doping and temperature", "of": {"carriers": "electrons"}, "method": {"name": "Boltzmann equation at a constant relaxation time, on HSE06's bands with spin–orbit coupling, as our own script fitted them to its levels and r²SCAN's", "program": "The DFT code and BoltzTraP2 26.3.1", "known_error": "In our tests on five undoped semimetals at 300 K, it had the wrong sign in two, and missed the measured coefficients by 8 to 79 μV/K, while it gave another, Fe₂VAl, a false gap of about 1 eV. In later tests with the DFT code on ScAs and WSi₂, whose bands overlap by over 1 eV, it had the right signs, and missed their small coefficients by up to 7 μV/K. Our only test on a doped crystal whose bands overlap by over 0.1 eV in r²SCAN was Cu₃SbSe₄, which is really a semiconductor, and there it missed measured coefficients by up to 370 μV/K."}, "notes": ["BoltzTraP2 interpolated the bands from 529 k-points that symmetry leaves distinct, and misses further points near the edges by about 3 meV.", "Each mass is that of one parabolic band with as many electrons and the same conductivity or Seebeck coefficient. Those are of the electrons alone, and count the undoped crystal's own among them.", "The values without an axis are for grains of all orientations side by side.", "While one sign of carrier conducts, the coefficient depends on how the relaxation time changes with energy, and not on its length. The second set of values has scattering in proportion to the density of states, which in doped crystals missed measurements by more, nearly always falling short, and sometimes had the wrong sign. Among undoped semimetals it had the measured sign in CoSi, NbP, NbAs, TaAs and ScAs, but on r²SCAN's bands not in Fe₂VAl.", "Doping only moves the Fermi level in the static crystal's bands, which is crude at 10²¹ per cm³. Phonon drag and polarons are left out, and whether the crystal can be so doped or so heated isn't calculated."], "caution": "Some of these results are doubtful; see the notes after them.", "structure": {"cell": {"a": 4.153, "c": 7.927}, "sites": [["Li", "4f", "1/3", "2/3", 0.5861], ["Cu", "2b", 0, 0, 0.25], ["As", "2c", "1/3", "2/3", 0.25]], "relaxed_in": "r²SCAN", "starting_structure": "a calculated one from the Materials Project"}, "values": {"net_doping_per_cm3": [1e+18, 1e+19, 1e+20, 1e+21], "seebeck_coefficient_microvolt_per_K": {"300 K": [29, 28, 20, -12], "600 K": [42, 41, 28, -24], "900 K": [45, 44, 30, -36]}, "seebeck_coefficient_with_scattering_by_density_of_states_microvolt_per_K": {"300 K": [-14, -16, -41, -3], "600 K": [-41, -42, -55, -5], "900 K": [-42, -43, -50, -9]}, "seebeck_coefficient_by_axis_microvolt_per_K": {"a": {"300 K": [43, 42, 35, -11], "600 K": [64, 63, 52, -23], "900 K": [72, 71, 59, -33]}, "c": {"300 K": [-28, -28, -27, -13], "600 K": [-54, -54, -52, -27], "900 K": [-75, -75, -72, -40]}}, "conductivity_over_relaxation_time_1e18_per_ohm_m_s": {"300 K": [40, 40, 37, 84], "600 K": [44, 44, 41, 84], "900 K": [50, 49, 47, 83]}, "conductivity_over_relaxation_time_by_axis_1e18_per_ohm_m_s": {"a": {"300 K": [49, 48, 42, 81], "600 K": [54, 53, 48, 81], "900 K": [61, 60, 55, 80]}, "c": {"300 K": [24, 24, 26, 91], "600 K": [25, 26, 28, 91], "900 K": [28, 28, 31, 90]}}, "undoped_seebeck_coefficient_microvolt_per_K": {"300 K": 29, "600 K": 42, "900 K": 45}, "undoped_seebeck_coefficient_with_scattering_by_density_of_states_microvolt_per_K": {"300 K": -14, "600 K": -40, "900 K": -42}, "undoped_seebeck_coefficient_by_axis_microvolt_per_K": {"a": {"300 K": 43, "600 K": 64, "900 K": 72}, "c": {"300 K": -28, "600 K": -54, "900 K": -75}}, "undoped_conductivity_over_relaxation_time_1e18_per_ohm_m_s": {"300 K": 40, "600 K": 44, "900 K": 50}, "undoped_conductivity_over_relaxation_time_by_axis_1e18_per_ohm_m_s": {"a": {"300 K": 49, "600 K": 54, "900 K": 61}, "c": {"300 K": 24, "600 K": 25, "900 K": 28}}, "undoped_carriers_of_each_sign_per_cm3": {"300 K": 2.1e+20, "600 K": 2.3e+20, "900 K": 2.6e+20}, "fermi_level_above_the_conduction_band_bottom_eV": {"300 K": [0.36, 0.36, 0.38, 0.86], "600 K": [0.37, 0.37, 0.4, 0.86], "900 K": [0.38, 0.39, 0.42, 0.85]}, "conductivity_mass_in_electron_masses": {"300 K": [0.25, 0.26, 0.26, 0.33], "600 K": [0.26, 0.26, 0.26, 0.34], "900 K": [0.27, 0.27, 0.27, 0.34]}, "seebeck_mass_in_electron_masses": {"300 K": [0.35, 0.35, 0.36, 0.4], "600 K": [0.36, 0.36, 0.36, 0.4], "900 K": [0.36, 0.36, 0.37, 0.4]}, "highest_power_factor_over_relaxation_time_1e10_W_per_m_K2_s": {"300 K": 1.6, "600 K": 5.4, "900 K": 11}, "doping_at_that_power_factor_per_cm3": {"300 K": 5e+20, "600 K": 7e+20, "900 K": 9e+20}, "seebeck_coefficient_at_that_power_factor_microvolt_per_K": {"300 K": -18, "600 K": -30, "900 K": -37}, "overlap_of_these_bands_eV": 0.46}, "ground_state": {"method": "r²SCAN", "program": "dft", "energy_above_hull_meV_per_atom": 0, "magnetic_order": "none"}, "notes_on_the_results": {"notes": ["The bands are r²SCAN's, corrected by a fit to HSE06's own levels at 52 k-points. Near the edges the fit misses a point that is left out of it by about 8 meV, on average.", "The bands have an overlap of 0.46 eV, against an overlap of 0.70 eV in r²SCAN with spin–orbit coupling. A narrow gap or an overlap can change much with the method, and these results with it.", "Within 0.3 eV of their bottom, the conduction bands have minima at K (2 valleys). Valleys with a barrier of under 15 meV between them count as one.", "If the real crystal has a gap, even HSE06 may leave it too narrow or closed, since the structure was relaxed without one, which can move the bonds that set it.", "The undoped crystal's own electrons and holes change the coefficient by 10 μV/K or more up to 10²⁰ per cm³ at 300 K, up to 10²⁰ at 600 K and up to 10²⁰ at 900 K, and the second set's often at heavier doping and lower temperature too. Those values, of which some even have their sign reversed, hang on the overlap, and on giving electrons and holes the same relaxation time.", "The undoped values hang on the overlap, and the coefficient above all on the assumption that electrons and holes have the same relaxation time. At 300, 600 and 900 K the two sets disagree even in its sign, so the bands alone don't settle it.", "The highest power factor is sought among the dopings of 10¹⁷ to 10²¹ per cm³ that give the coefficient the carriers' own sign, and leave the Fermi level within 0.5 eV of the overlap. At 300, 600 and 900 K its coefficient is under 100 μV/K in size, so the carriers' own conduction of heat would leave a poor thermoelectric.", "The remaining notes are on the crystal's structure and ground state.", "Learned potentials relaxed some other structures of this formula and put them higher, and DFT didn't calculate them, so one may still be lower."]}, "run_times": {"this_property": ["r²SCAN+SOC single point with band energies, 8 runs (8 atoms, 600 k-points): from 11 s (bands at 36 k-points) to 21 s (bands at 118 k-points) on 16 vCPUs (AMD EPYC), summing to 2.1 min.", "Gaussian-process model of a hybrid's correction to the bands, 4 runs: 2 to 3 s each on 4 vCPUs (Intel Xeon), summing to 9 s.", "HSE06+SOC single point with band energies, 3 runs (8 atoms, 75 k-points, light settings): from 75 s (bands at 18 k-points) to 88 s (bands at 12 k-points) on 16 vCPUs (AMD EPYC), summing to 4.1 min.", "BoltzTraP2, band interpolation and Boltzmann transport (8 atoms, 5 bands, 529 irreducible k-points): 27 s on 4 vCPUs (Intel Xeon).", "BoltzTraP2, band interpolation and search for valleys (8 atoms, 5 bands, 529 irreducible k-points): 27 s on 4 vCPUs (Intel Xeon).", "Together these used 1.7 vCPU-hours."]}}